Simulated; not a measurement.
{"reaction": "[Ru(H₂O)₆]³⁺ + C₃H₃N₂⁻ ⇌ [Ru(C₃H₄N₂)(OH)(H₂O)₄]²⁺ + H₂O", "what": "Binding of C₃H₃N₂⁻, to give Ru(III) with 1 × imidazole, at a net charge of +2", "ligand": {"name": "imidazole", "as_a_neutral_molecule": "C₃H₄N₂", "SMILES_without_its_movable_protons,_and_with_its_donors_numbered": "c1c[n-:1]c[n:2]1"}, "about": "An equilibrium in water at 25 °C and infinite dilution, of the sort that decides what wet etches, cleans and polishes dissolve and keep in solution. A complex here has one central atom, and is given in its lowest form found, with whatever number of bound waters that has. Ions and ligands are crossed to fill series, so many of these species would really precipitate, polymerise or react further, or form too slowly to be seen, and none of that is considered.", "series": ["Binding of C₃H₃N₂⁻, to give M(III) with 1 × imidazole, at a net charge of +2", "Binding of L, with a charge of −1, to give Ru(III) with 1 × L, at a net charge of +2", "Binding of C₃H₃N₂⁻, to give Ru(III) with n × imidazole, at a net charge of +3 − n"], "method": {"solvent": "There are two models of the water, both inside a continuum. The fuller one gives each solute 12 explicit outer waters, beyond any that are bound to its centre. The other has no outer waters. The continuum has no hydrogen bonds, and hydrates small or highly charged ions too weakly, so without outer waters a reaction that neutralises charge is often too favourable by many powers of ten.", "structures": "The learned potential OrbMol-v2, with a cheap continuum and corrections from DFT, searched the number of bound waters, the donors, the protons' places, the shape and the conformation. The lowest forms were then relaxed in B3LYP-D4 by PySCF, in C-PCM water with SMD's radii, with def2-SVP on H to F, def2-TZVP on heavier atoms (less the main groups' f functions), and diffuse functions on N, chalcogens and halogens. They were ranked by their free energy in ωB97M-V, the main method, less 8 kJ/mol for each bound water, which is our estimate of its gain from outer waters. The lowest was given outer waters, as were any close second and any likely form with one or two more bound waters, which may last only among outer ones. The lowest of those was then taken, by that method and the potential's vibrations, or by DFT's own where those were in doubt. It's used in every method. The model with no outer waters uses the form from which that cluster was begun, which needn't be its own lowest. Except under its clusters, a species is described below as it is with no outer waters.", "outer_waters": "The learned potential searched about 250 arrangements of the outer waters on that form, and B3LYP-D4 relaxed the whole of the likeliest cluster in which the solute keeps its protons and ligands. Its vibrations are from one-sided differences of DFT's forces, less the potential's estimate of their anharmonic error. A solute X has the chemical potential of X(H₂O)₁₂, less that of (H₂O)₁₂ at a twelfth of the liquid's concentration. One minimum so stands for the liquid's many arrangements. Bound waters may come off as it relaxes, which leaves more than 12 outer ones, and those further ones are subtracted at water's own chemical potential. The solute's conformation isn't searched again among the waters, so it may keep an inner hydrogen bond that they would really open. A free ligand, or an ion with only water's ligands, usually has the mean of two or three independent searches. Any CCSD(T) value with outer waters is ωB97M-V's, plus what CCSD(T) changes in the reaction without them, in which each proton is for this counted as H₃O⁺ less H₂O. There is none if a species has another form among the waters.", "free_energies": "All methods share the terms for nuclear motion: a rigid rotor with B3LYP-D4's unscaled harmonic vibrations, from differences of its forces, with Grimme's free-rotor entropy for modes under about 100 cm⁻¹. Small imaginary wavenumbers, which waters' nearly free turns often give, count as real. The terms include the spin's multiplicity and the symmetry number, which for a complex and its clusters is that of its donors on the nearest ideal polyhedron, halved if it's chiral and its ligand isn't. A linear complex has the whole molecule's, if that is larger. Other forms, conformers and orbital degeneracy aren't counted. Solutes are at 1 mol/L, and water is the pure liquid.", "energies": "Final energies are single points by PySCF, in the def2-TZVPD basis with density fitting, in SMD's continuum of water at 25 °C, with SMD18's radii for Br and I and at least 2 Å for each metal. Elements past Kr have def2's scalar-relativistic core potentials, and there is no other relativity, no spin–orbit coupling and no counterpoise correction. The second continuum is C-PCM, with 1.2 times the van der Waals radii (1.32 Å for H, and at least 2.4 Å for metals) and no surface tensions. The values in a vacuum are on the same structures. There most ions with two or more negative charges don't bind their last electrons, which only the basis holds in. Open shells are unrestricted. Several fillings of the centre's open shell were tried where its levels lie close.", "water": "With outer waters, a water molecule's chemical potential is the step from (H₂O)₁₂ to (H₂O)₁₃, by the means of about 16 searches of each. Without them, it's that of one molecule in the continuum, at 55.34 mol/L.", "properties": "Charges, spins and Wiberg's bond orders are of ωB97M-V's orbitals in SMD, in intrinsic atomic orbitals that are built on the free atoms' Hartree–Fock orbitals. The frontier levels are that calculation's too, where the lowest empty one is often a diffuse state, and the dipole is about the centre of mass.", "tests": "Of 464 species that were searched again with twice the starts, 13 came out over 14 kJ/mol lower with outer waters, which is 2.5 powers of ten in a constant, and 13 as much higher. The largest fall was 25 kJ/mol. Of 925 searches of outer waters on ions that had several, 1 ended over 25 kJ/mol above their middle one, or the lower of two. Such a stray is left out, but wouldn't be noticed in a complex with a ligand, which nearly always has only one. In 189 reactions with no outer waters, ωB97M-V/def2-QZVPPD was 2.9 kJ/mol from the main method on average (4.2% of their free energies' mean size). In 189 reactions with no outer waters, ωB97M-V by Psi4 was 0.9 kJ/mol from the main method on average (1.3% of their free energies' mean size).", "runs": "The runs below include those on rival forms, whose warnings needn't apply to the forms that are used."}, "results": [{"model": "with 12 outer waters", "equation": "[Ru(H₂O)₆]³⁺ + C₃H₃N₂⁻ ⇌ [Ru(C₃H₄N₂)(OH)(H₂O)₄]²⁺ + H₂O", "known_error": "Against 553 binding constants that were measured, or follow from measured constants, ωB97M-V's values with 12 outer waters were 2.5 powers of ten off on average (50% of their mean size), with a mean error of +1.8. The other methods' average misses were: PBE0-D3(BJ) 3.3, r²SCAN-D4 2.9, CCSD(T) 2.5 (on 131). Between like-charged cases that differ only in the ion or the ligand, the 2741 changes were off by 67% of their measured mean size, and 92% of the 1754 of a power of ten or more had the right sign. Within one oxidation state, the 2708 changes were off by 67% of their measured mean size, and 92% of the 1736 of a power of ten or more had the right sign. The check of ωB97M-V, whose marks were 2 powers of ten, 50% and 85%, was missed. For the 270 with a ligand that we class, like this one, as binding by one donor, the mean error was +0.3, with a standard deviation of 1.9. For the 51 with this case's charges, the mean error was +0.3, with a standard deviation of 2.1. For the 24 with this ligand, the mean error was +1.0, with a standard deviation of 1.2. Too few have this ion to give an error for those.", "scatter": "Independent searches of one solute's outer waters scatter by about 6 kJ/mol, which here is a standard deviation of about 1.3 in the value.", "log₁₀ K of binding": {"ωB97M-V": 26.4, "PBE0-D3(BJ)": 26.1, "r²SCAN-D4": 27.3}, "agreement": "The 3 methods agree in sign, and span 1.2, or 5% of ωB97M-V's value. They share the structures and the model of the water, whose errors aren't in that spread."}, {"model": "with no outer waters", "equation": "[Ru(H₂O)₆]³⁺ + C₃H₃N₂⁻ ⇌ [Ru(C₃H₄N₂)(OH)(H₂O)₄]²⁺ + H₂O", "known_error": "Against 553 binding constants that were measured, or follow from measured constants, ωB97M-V's values with no outer waters were 9.3 powers of ten off on average (185% of their mean size), with a mean error of +9.3. The other methods' average misses were: PBE0-D3(BJ) 10.0, r²SCAN-D4 10.1, LC-ωPBE-D3(BJ) 10.4, CCSD(T) 9.1 (on 188). Between like-charged cases that differ only in the ion or the ligand, the 2741 changes were off by 121% of their measured mean size, and 93% of the 1754 of a power of ten or more had the right sign. Within one oxidation state, the 2708 changes were off by 120% of their measured mean size, and 93% of the 1736 of a power of ten or more had the right sign. The check of ωB97M-V, whose marks were 2 powers of ten, 50% and 85%, was missed. For the 270 with a ligand that we class, like this one, as binding by one donor, the mean error was +6.9, with a standard deviation of 5.1. For the 51 with this case's charges, the mean error was +10.5, with a standard deviation of 5.4. For the 24 with this ligand, the mean error was +1.2, with a standard deviation of 1.1. Too few have this ion to give an error for those.", "log₁₀ K of binding": {"ωB97M-V": 35.3, "PBE0-D3(BJ)": 37.5, "r²SCAN-D4": 38.5, "LC-ωPBE-D3(BJ)": 37.4}, "agreement": "The 4 methods agree in sign, and span 3.2, or 9% of ωB97M-V's value. They share the structures and the model of the water, whose errors aren't in that spread.", "in_another_continuum": {"ωB97M-V in C-PCM": 46.1}}], "free_energy's_parts_kJ_per_mol": {"ωB97M-V energy in a vacuum": -1565.5, "ωB97M-V SMD solvation": 1357.7, "B3LYP-D4 nuclear motion, with spin and symmetry": 6.6, "total with no outer waters": -201.3, "ωB97M-V change to the model with outer waters": 50.3, "total with 12 outer waters": -150.9}, "species": [{"species": "[Ru(H₂O)₆]³⁺", "spin": "doublet", "spins_tried": ["doublet"], "ωB97M-V_⟨S²⟩": 0.752, "coordination_number": 6, "shape": "octahedral", "bonds_to_the_centre": [{"donor": "H₂O", "B3LYP-D4_lengths_Å": [2.025, 2.026, 2.033, 2.034, 2.084, 2.084], "ωB97M-V_bond_orders": [0.41, 0.41, 0.41, 0.41, 0.35, 0.35]}], "ωB97M-V_charges_e": {"Ru": 1.47, "H₂O, on average": 0.26}, "ωB97M-V_spin_on_the_centre": 0.92, "most_positive_proton": {"on": "O", "ωB97M-V_charge_e": 0.459, "B3LYP-D4_bond_length_Å": 0.975}, "ωB97M-V_levels_eV": {"highest filled": -10.667, "lowest empty": -1.834}, "ωB97M-V_dipole_D": 0.03, "ωB97M-V_SMD_solvation_energy_kJ_per_mol": -1990.6, "B3LYP-D4_zero_point_energy_kJ_per_mol": 409.2, "symmetry_number": 24, "searched": {"relaxations by the learned potential": 396, "constitutions ranked by DFT": 6, "forms that DFT began to relax": 10}, "its_clusters_with_outer_waters": [{"hydrogen_bonds_given_to_the_outer_waters": 12, "hydrogen_bonds_taken_from_them": 2, "ωB97M-V_charge_on_them_e": 0.99, "B3LYP-D4_bonds_to_the_centre_Å": {"H₂O": [2.018, 2.02, 2.039, 2.05, 2.105, 2.11]}, "ωB97M-V_chemical_potential_less_that_with_no_outer_waters_kJ_per_mol": -108.7}, {"hydrogen_bonds_given_to_the_outer_waters": 12, "hydrogen_bonds_taken_from_them": 2, "ωB97M-V_charge_on_them_e": 0.98, "B3LYP-D4_bonds_to_the_centre_Å": {"H₂O": [2.026, 2.027, 2.041, 2.057, 2.096, 2.103]}, "ωB97M-V_chemical_potential_less_that_with_no_outer_waters_kJ_per_mol": -104.3}, {"hydrogen_bonds_given_to_the_outer_waters": 12, "hydrogen_bonds_taken_from_them": 2, "ωB97M-V_charge_on_them_e": 1.02, "B3LYP-D4_bonds_to_the_centre_Å": {"H₂O": [2.021, 2.027, 2.031, 2.058, 2.094, 2.121]}, "ωB97M-V_chemical_potential_less_that_with_no_outer_waters_kJ_per_mol": -104.6}]}, {"species": "C₃H₃N₂⁻", "spin": "singlet", "ωB97M-V_most_negative_donor's_charge_e": -0.58, "ωB97M-V_levels_eV": {"highest filled": -7.769, "lowest empty": 1.489}, "ωB97M-V_dipole_D": 1.73, "ωB97M-V_SMD_solvation_energy_kJ_per_mol": -265.9, "B3LYP-D4_zero_point_energy_kJ_per_mol": 152.1, "symmetry_number": 2, "searched": {"relaxations by the learned potential": 132, "constitutions ranked by DFT": 1, "forms that DFT began to relax": 1}, "its_clusters_with_outer_waters": [{"hydrogen_bonds_given_to_the_outer_waters": 0, "hydrogen_bonds_taken_from_them": 4, "ωB97M-V_charge_on_them_e": -0.36, "ωB97M-V_chemical_potential_less_that_with_no_outer_waters_kJ_per_mol": 6.2}, {"hydrogen_bonds_given_to_the_outer_waters": 0, "hydrogen_bonds_taken_from_them": 4, "ωB97M-V_charge_on_them_e": -0.37, "ωB97M-V_chemical_potential_less_that_with_no_outer_waters_kJ_per_mol": -1.5}, {"hydrogen_bonds_given_to_the_outer_waters": 0, "hydrogen_bonds_taken_from_them": 4, "ωB97M-V_charge_on_them_e": -0.36, "ωB97M-V_chemical_potential_less_that_with_no_outer_waters_kJ_per_mol": -8.1}]}, {"species": "[Ru(C₃H₄N₂)(OH)(H₂O)₄]²⁺", "spin": "doublet", "spins_tried": ["doublet"], "ωB97M-V_⟨S²⟩": 0.753, "coordination_number": 6, "shape": "octahedral", "opposite_each_other": ["H₂O and H₂O", "H₂O and OH", "H₂O and ring N of C₃H₄N₂"], "bonds_to_the_centre": [{"donor": "ring N of C₃H₄N₂", "B3LYP-D4_lengths_Å": [2.037], "ωB97M-V_bond_orders": [0.48]}, {"donor": "OH", "B3LYP-D4_lengths_Å": [1.915], "ωB97M-V_bond_orders": [0.8]}, {"donor": "H₂O", "B3LYP-D4_lengths_Å": [2.067, 2.07, 2.13, 2.154], "ωB97M-V_bond_orders": [0.36, 0.36, 0.27, 0.25]}], "ωB97M-V_charges_e": {"Ru": 1.31, "C₃H₄N₂": 0.32, "H₂O, on average": 0.2, "OH": -0.45}, "ωB97M-V_spin_on_the_centre": 0.85, "the_ligands'_movable_protons_are_on": {"ring N": 1}, "most_positive_proton": {"on": "O", "ωB97M-V_charge_e": 0.449, "B3LYP-D4_bond_length_Å": 0.974}, "ωB97M-V_levels_eV": {"highest filled": -9.299, "lowest empty": -0.718}, "ωB97M-V_dipole_D": 5.69, "ωB97M-V_SMD_solvation_energy_kJ_per_mol": -868.0, "B3LYP-D4_zero_point_energy_kJ_per_mol": 499.7, "symmetry_number": 1, "searched": {"relaxations by the learned potential": 528, "constitutions ranked by DFT": 15, "forms that DFT began to relax": 13}, "B3LYP-D4_harmonic_wavenumbers_cm⁻¹": "55 65 88 102 125 149 161 167 182 187 194 210 224 236 259 270 300 351 369 385 422 427 489 538 562 567 617 621 660 683 722 751 760 776 825 850 888 930 958 974 1080 1102 1142 1207 1283 1374 1464 1543 1585 1597 1612 1616 1619 3274 3287 3294 3594 3707 3711 3722 3728 3736 3780 3783 3795 3803", "B3LYP-D4_atoms_Å": "Ru 0.000 0.000 0.000; C -0.777 -1.240 -3.960; C 0.068 -0.871 -2.946; N -0.692 -0.595 -1.821; C -1.969 -0.794 -2.148; N -2.047 -1.183 -3.434; H -0.587 -1.533 -4.989; H 1.151 -0.787 -2.941; H -2.826 -0.669 -1.491; O 0.759 0.657 1.905; O 1.459 -1.553 0.008; O 1.395 1.219 -0.916; O -1.275 -1.312 0.967; O -1.278 1.421 0.122; H 2.158 -1.482 0.680; H 1.744 1.931 -0.350; H -1.744 1.577 -0.716; H 0.881 -0.054 2.557; H -1.017 -1.534 1.880; H 1.136 1.637 -1.756; H -2.911 -1.400 -3.929; H 1.903 -1.775 -0.827; H -1.468 -2.156 0.521; H 0.179 1.307 2.338", "its_clusters_with_outer_waters": [{"hydrogen_bonds_given_to_the_outer_waters": 8, "hydrogen_bonds_taken_from_them": 2, "ωB97M-V_charge_on_them_e": 0.53, "B3LYP-D4_bonds_to_the_centre_Å": {"ring N of C₃H₄N₂": [2.043], "OH": [1.967], "H₂O": [2.047, 2.068, 2.075, 2.14]}, "ωB97M-V_chemical_potential_less_that_with_no_outer_waters_kJ_per_mol": -65.7}], "the_first_cluster's_B3LYP-D4_atoms_Å": "Ru 0.000 0.000 0.000; C -0.101 -0.218 -4.218; C 0.434 0.214 -3.032; N -0.334 -0.286 -1.995; C -1.317 -0.998 -2.541; N -1.199 -0.975 -3.883; H 0.197 -0.051 -5.250; H 1.305 0.837 -2.852; H -2.098 -1.529 -2.004; O 0.413 0.270 2.083; O 1.835 -0.951 -0.034; O 0.977 1.746 -0.435; O -0.818 -1.874 0.354; O -1.753 0.866 0.212; H 2.593 -0.419 0.335; H 1.469 2.193 0.313; H -2.360 0.679 -0.522; H 0.024 -0.460 2.620; H -0.732 -2.132 1.311; H 0.478 2.449 -0.945; H -1.827 -1.443 -4.534; H 2.125 -1.348 -0.896; H -0.369 -2.575 -0.201; H 0.139 1.138 2.472; O 0.461 -3.647 -1.192; H 1.256 -3.229 -1.576; H -0.082 -3.897 -1.956; O -3.156 -1.615 3.816; H -3.191 -0.735 3.356; H -3.814 -2.166 3.366; O 4.873 -0.533 -1.587; H 5.163 0.140 -2.221; H 4.558 -0.030 -0.806; O -3.072 0.802 2.585; H -2.553 1.403 3.142; H -2.580 0.779 1.723; O 2.728 -2.085 -2.301; H 3.568 -1.575 -2.171; H 2.298 -1.674 -3.068; O -1.686 3.461 0.792; H -2.580 3.786 0.979; H -1.788 2.492 0.566; O 2.360 2.807 1.546; H 1.626 2.907 2.191; H 2.696 3.716 1.351; O -0.641 -2.060 3.007; H -0.165 -2.724 3.528; H -1.566 -2.006 3.375; O -0.350 3.722 -1.583; H -0.917 3.450 -2.321; H -0.955 3.812 -0.808; O 3.837 0.572 0.855; H 4.327 0.227 1.617; H 3.387 1.391 1.173; O -0.061 2.799 2.886; H -0.365 3.082 3.761; H -0.704 3.165 2.228; O 3.279 5.326 0.980; H 3.104 5.579 0.059; H 4.240 5.416 1.078"}], "run_times": ["a search by a learned potential (OrbMol-v2, with a cheap continuum), with single points by B3LYP-D4 in C-PCM water in PySCF, 6 runs (3 to 24 atoms): 18 to 477 s each on 8 vCPUs (AMD EPYC, Intel Xeon).", "relaxation of the likeliest forms by B3LYP-D4 in C-PCM water, in PySCF, 2 runs (19 atoms): 747 to 863 s each on 8 vCPUs (AMD EPYC).", "a search by a learned potential (OrbMol-v2, with a cheap continuum), with single points and forces by B3LYP-D4 in C-PCM water in PySCF, 2 runs (19 to 24 atoms): 160 to 643 s each on 8 vCPUs (AMD EPYC, Intel Xeon).", "relaxation of the likeliest forms by B3LYP-D4 in C-PCM water, in PySCF, 2 runs (3 to 8 atoms): 17 to 31 s each on 4 vCPUs (AMD EPYC).", "vibrations by B3LYP-D4 in C-PCM water, in PySCF, 2 runs (3 to 8 atoms): 5 to 59 s each on 4 vCPUs (AMD EPYC).", "def2-TZVPD single points in PySCF, in four functionals in SMD water, and in ωB97M-V also in C-PCM and a vacuum, 8 runs (3 to 24 atoms): 11 to 1,090 s each on 4 vCPUs (AMD EPYC, Intel Xeon).", "vibrations by B3LYP-D4 in C-PCM water, in PySCF, 2 runs (19 to 24 atoms): 388 to 934 s each on 16 vCPUs (AMD EPYC).", "a search of outer waters by a learned potential (OrbMol-v2, with a cheap continuum), 7 runs (44 to 60 atoms): 441 to 2,354 s each on 32 vCPUs (AMD EPYC, Intel Xeon).", "relaxation with outer waters by B3LYP-D4 in C-PCM water, in PySCF, 6 runs (44 to 55 atoms): 346 to 1,447 s each on 16 vCPUs (AMD EPYC, Intel Xeon).", "vibrations with outer waters by B3LYP-D4 in C-PCM water, in PySCF, 16 runs (44 to 60 atoms): 1,259 to 2,538 s each on 32 vCPUs (AMD EPYC, Intel Xeon).", "def2-TZVPD single points in PySCF, in three functionals in SMD water, 6 runs (44 to 55 atoms): 520 to 2,246 s each on 16 vCPUs (AMD EPYC).", "relaxation of the likeliest forms by B3LYP-D4 in C-PCM water, in PySCF, 2 runs (24 atoms): 1,074 to 1,501 s each on 16 vCPUs (AMD EPYC).", "relaxation with outer waters by B3LYP-D4 in C-PCM water, in PySCF (60 atoms): 1,577 s on 32 vCPUs (Intel Xeon).", "def2-TZVPD single points in PySCF, in three functionals in SMD water (60 atoms): 1,537 s on 32 vCPUs (AMD EPYC)."]}